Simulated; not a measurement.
{"formula": "LaCo3", "space_group": "R-3m", "property": "altermagnetism and spin splitting", "method": {"name": "r²SCAN", "program": "dft", "known_error": "Its classing of a given order agreed with a second analysis for all 137 antiferromagnets in our tests, so it is as sure as the calculated order and structure."}, "notes": ["The remaining notes are on the crystal's structure and ground state.", "r²SCAN can give a metal moments that are too large, or that the real one lacks, and can choose the wrong order."], "caution": "The crystal's structure or ground state is in some doubt; see the notes after the results.", "values": {"is_altermagnet": false, "largest_spin_moment_within_a_sphere_μB": 1.9}, "structure": {"cell": {"a": 4.073, "c": 15.129}, "sites": [["La", "3a", 0, 0, 0], ["Co", "3b", 0, 0, 0.5], ["Co", "6c", 0, 0, 0.1865]], "relaxed_in": "r²SCAN", "starting_structure": "a calculated one from the Alexandria database"}, "ground_state": {"method": "r²SCAN", "program": "dft", "energy_above_hull_meV_per_atom": 0, "magnetic_order": "antiferromagnetic"}, "notes_on_the_results": {"notes": ["In the calculated order, spins are parallel out to 4.71 Å, and opposed in all of the Co1–Co2 pairs at 4.74 Å and in all of the Co2–Co2 pairs at 5.03 Å. An element's sites are numbered as they come in the structure. The real crystal's pattern can be another.", "It isn't an altermagnet, since a translation takes one spin's atoms to the other's, which makes the two spins' bands the same at every k-point. None of the orders that were searched is one.", "The remaining notes are on the crystal's structure and ground state.", "Learned potentials relaxed some other structures of this formula and put them higher, and DFT didn't calculate them, so one may still be lower."]}}